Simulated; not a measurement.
{"property": "charge levels of a point defect", "host": "polar orthorhombic HfO₂", "formula": "HfO2", "space_group": "Pca2_1", "defect": "Lu on a site of Hf", "symbol": "Lu_Hf", "method": "The defects' values and the gaps are calculated by DFT, and not measured. The main ones are the hybrid HSE06's, with PBE0's and r²SCAN's beside them where those were obtained. The program is the DFT code, a plane-wave PAW code, at 420 eV, with one mean-value k-point in each supercell. In every functional the cell is held at r²SCAN's lattice, and the host's sites and the distances between them are r²SCAN's. At each charge r²SCAN relaxed many starts in the small cell (sites, bonds made or broken, spins and random moves), and the best of those in the main cell. HSE06 then relaxed the best few at the charges that might be stable, with further starts where a carrier might settle on one atom. PBE0, whose gap is wider, relaxed HSE06's lowest states again. Charged cells have Kumagai and Oba's correction (Phys. Rev. B 89, 195205), by our own code, with the static permittivity. Band edges are the perfect crystal's in the same functional, a hybrid's from a coarse mesh plus r²SCAN's change to a fine one, and they aren't shifted to the measured gap. As a check of the size, r²SCAN's lowest structures were relaxed again in the large cell. There is no spin–orbit coupling, dispersion term or vibrational energy. Each run's spin is collinear and fixed. Open shells with no net spin were tried only on dangling bonds in a covalent crystal, or where some moments had turned over by themselves. Holes on separate anions were mostly tried only with parallel spins, so their net spin is undecided.", "known_error": "Against 60 measured levels of pairs, most of them in Si and none a deep one in an oxide, this method's HSE06 missed by 0.09 eV on average and by at most 0.42, so close levels or spins may be in the wrong order, and 14 of the 60 came out metastable or at or beyond a band's edge. Against 18 measured binding energies HSE06 missed by 0.21 eV on average and by at most 0.74, nearly always binding too strongly. Other functionals' values weren't checked against measurements. Levels in wide-gap oxides and nitrides are probably less sure, since they move with the share of exact exchange. The large cell moved about 95% of r²SCAN's levels and bindings by 0.09 eV or less, though it tends to move a layered host's further. Searching 61 defects again, with three times the random moves, found a lower state in HSE06 for 5 of them, by 0.2 to 0.5 eV, and at 7 of 183 stable charges.", "definitions": "Each charge has the lowest sites, shape and spin that were found for it, so a level may join states on unlike sites. Levels are thermodynamic. Stable charges, structures and unlabelled values are HSE06's. A level at or just beyond an edge is of a localised state, and may lie inside the real gap, above all where HSE06's is too narrow. Another functional's values are for the same charges, from its own valence band, and may lie outside its own gap. They're left out where no such state was obtained in it, or its lowest isn't counted. A state isn't counted if a carrier has over 30% of its weight spread on the far half of the atoms, so shallow, hydrogen-like levels are missing, and such a donor or acceptor shows as charged across the gap. Nor is one in which the host breaks down at an extreme charge, by joining its anions with more holes than the parts bring or by further atoms leaving their sites, though most that have a milder charge's shape do count, as do most pairs with v_O at +2. Such states weren't searched in full. A state's energy is its cell's less the perfect cell's, with its electrons exchanged at the valence band's top and no reservoir for its atoms. Its nearest atoms are in Å from its middle. An atom's moment is the spin in its share of the cell, which can be a neighbour's dangling bond's. A small v is a vacancy.", "notes_with_values_in_HSE06_unless_they_name_another_method": ["At charges of +5 and above the search is much less sure in this polar host. In HSE06, like defects in polar HfO₂ and Hf₀.₅Zr₀.₅O₂ differed there by up to 2 eV.", "Some of these results are doubtful; see the notes after them."], "band_gap_eV": {"HSE06": 6.08, "PBE0": 6.85, "r2SCAN": 4.94}, "stable_charges_in_HSE06": [1, 0, -1], "charge_transition_levels": [{"transition": "(+1/0)", "above_valence_band_eV": {"HSE06": 0.44, "PBE0": 0.82, "r2SCAN": -0.11, "r2SCAN_in_the_large_cell": -0.1}, "below_conduction_band_in_HSE06_eV": 5.64}, {"transition": "(0/-1)", "above_valence_band_eV": {"HSE06": 0.57, "PBE0": 0.95, "r2SCAN": 0.03, "r2SCAN_in_the_large_cell": 0.05}, "below_conduction_band_in_HSE06_eV": 5.51}], "states": [{"method": "HSE06", "charge": 1, "stable_for_fermi_levels_eV": [0.0, 0.44], "net_spin_μB": 2, "structure": "One Lu lies on a 7-fold site of Hf, with 7 O at 2.12 to 2.39 Å. Its largest moments, in μB, are 0.64 on O, 0.54 on O, 0.41 on O and 0.28 on O.", "energy_eV": {"HSE06": 992.092}, "of_which_Kumagai_Oba_correction_eV": 0.047, "nearest_atoms": ["Lu 0.00 0.00 0.00", "O 0.83 1.82 -0.72", "O 1.40 -0.99 1.33", "O -1.16 -1.37 -1.28", "O 1.59 -1.01 -1.27", "O -1.28 -1.34 1.34", "O -0.72 1.16 1.90", "O -1.98 1.10 -0.77", "O -3.02 1.71 1.85", "O -4.27 1.66 -0.66"], "next_state_found": {"method": "HSE06", "higher_by_eV": {"HSE06": 0.07}, "net_spin_μB": 2, "structure": "One Lu lies on a 7-fold site of Hf, with 7 O at 2.15 to 2.38 Å. Its largest moments, in μB, are 0.80 on O, 0.62 on O and 0.32 on O."}}, {"method": "HSE06", "charge": 0, "stable_for_fermi_levels_eV": [0.44, 0.57], "net_spin_μB": 1, "structure": "One Lu lies on a 7-fold site of Hf, with 7 O at 2.13 to 2.43 Å. Its largest moments, in μB, are 0.50 on O and 0.44 on O.", "energy_eV": {"HSE06": 992.533}, "of_which_Kumagai_Oba_correction_eV": 0, "nearest_atoms": ["Lu 0.00 0.00 0.00", "O 0.83 1.80 -0.78", "O 1.42 -1.02 1.27", "O -0.61 1.05 1.88", "O -1.16 -1.37 -1.34", "O -1.29 -1.39 1.27", "O 1.60 -1.03 -1.33", "O -2.02 1.07 -0.81", "O -4.30 1.64 -0.75"], "next_state_found": {"method": "HSE06", "higher_by_eV": {"HSE06": 0.1}, "net_spin_μB": 1, "structure": "One Lu lies on a 7-fold site of Hf, with 7 O at 2.14 to 2.31 Å. Its largest moments, in μB, are 0.76 on O and 0.12 on O."}}, {"method": "HSE06", "charge": -1, "stable_for_fermi_levels_eV": [0.57, 6.08], "net_spin_μB": 0, "structure": "One Lu lies on a 7-fold site of Hf, with 7 O at 2.13 to 2.33 Å.", "energy_eV": {"HSE06": 993.104}, "of_which_Kumagai_Oba_correction_eV": 0.106, "nearest_atoms": ["Lu 0.00 0.00 0.00", "O 0.89 1.77 -0.78", "O 1.43 -1.05 1.29", "O -1.82 1.02 -0.79", "O -0.59 1.00 1.92", "O -1.14 -1.44 -1.32", "O -1.28 -1.42 1.29", "O 1.61 -1.06 -1.31"]}], "search": {"charges_tried": [-8, -7, -6, -5, -4, -3, -2, -1, 0, 1, 2], "r2SCAN_relaxations_in_the_small_cell": 642, "r2SCAN_relaxations_in_the_main_cell": 71, "HSE06_relaxations": 43}, "host_crystal": {"lattice": "relaxed in r²SCAN", "primitive_cell_Å": ["0.0000 5.0304 0.0000", "0.0000 0.0000 5.0591", "5.2463 0.0000 0.0000"], "atoms_Å": ["Hf 0.1704 1.1720 0.0018", "Hf 5.0759 3.8585 2.5313", "Hf 2.4527 1.1720 2.5313", "Hf 2.7936 3.8585 0.0018", "O 0.6975 2.1630 1.8247", "O 4.5489 2.8675 4.3542", "O 1.9257 2.1630 4.3542", "O 3.3206 2.8675 1.8247", "O 1.2181 4.8348 3.7957", "O 4.0283 0.1956 1.2662", "O 1.4051 4.8348 1.2662", "O 3.8412 0.1956 3.7957"], "static_permittivity_in_r2SCAN_xx_yy_zz": [19.2, 23.7, 22.0], "supercells": {"small": {"atoms": 96, "nearest_image_Å": 10.5}, "main": {"atoms": 144, "nearest_image_Å": 12.4, "matrix": [[-2, 1, -1], [1, -2, -1], [-1, -2, 1]], "k_point": [0.188, 0.187, -0.25]}, "large": {"atoms": 312, "nearest_image_Å": 16}}}, "notes_on_the_results": {"notes_with_values_in_HSE06_unless_they_name_another_method": ["In HSE06 this host's cell holds several electrons about 0.5 eV under the conduction band even around isovalent Zr, so a level within 0.7 eV of that band may be partly the host's own.", "As the cell gives it, Lu_Hf would also take the charge -5 and -6 within 0.7 eV of the conduction band. That isn't counted, as those electrons may be the host's own, and so may those of any level as near to that band.", "Lu_Hf(+1) has a state in which atoms of the host have joined or left their sites to take the further holes, which isn't counted. It would lie under the less positive charges for a Fermi level below 0.80 eV. The state that is given lies 0.59 eV above it.", "In HSE06 the host traps a hole by itself, 0.30 eV from the band's edge, so a further one that a defect holds no more than 0.05 eV deeper isn't counted."]}, "run_times": ["search of many r²SCAN relaxations, four at a time, in the small cell, 11 runs (96 atoms): 1,304 to 4,416 s each on 16 vCPUs (AMD EPYC, Intel Xeon).", "r²SCAN relaxation, in the main cell, 72 runs: 77 to 786 s each on 8 vCPUs (AMD EPYC, Intel Xeon).", "HSE06 band edges, in the primitive cell (12 atoms): 27 s on 32 vCPUs (AMD EPYC).", "r²SCAN band edges, in the primitive cell, 2 runs (12 atoms): 8 to 29 s each on 32 vCPUs (AMD EPYC).", "HSE06 relaxation, in the main cell, 44 runs: 7 to 30 s each on one H100.", "r²SCAN relaxation, in the large cell, 11 runs: 5 to 39 s each on one H100.", "PBE0 relaxation, in the main cell, 12 runs: 7 to 18 s each on one H100.", "PBE0 band edges, in the primitive cell (12 atoms): 25 s on 32 vCPUs (AMD EPYC)."]}